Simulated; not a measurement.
{"formula": "La2Pd2Pt6Sb", "space_group": "Amm2", "property": "optical response and colour of a metal", "method": {"name": "r²SCAN", "program": "dft", "known_error": "In our tests on 21 metals, its reflectance near 633 nm missed the measured one by 4 percentage points in the median, but by 19 to 28 in copper, TiN and AuAl₂, and in an earlier test by 38 in VN."}, "notes": ["The spectrum is that of independent particles, without local fields or spin–orbit coupling. The free electrons' damping isn't calculated, but taken as 0.1 eV. The transitions between bands are smeared by 0.1 eV, and their lifetimes, which would smooth peaks and dips, are left out.", "A reflectance is a flat surface's at normal incidence, and the colour is that of its mirror reflection in daylight. They and ε are means over polarisations. The film is free-standing and has that mean ε, and the sunlight is AM1.5G. The sphere is far smaller than the wavelength, and a value for a range is a mean over photon energy.", "r²SCAN misplaces the f levels of La, so the transitions from or to them are unreliable.", "The lowest plasmon is taken as the first energy at which ε₁ rises through zero with an ε₂ under 2, or under 5 if that zero is sharp. The strongest peak of energy loss can lie far higher. Over 8 eV ε₁ often grazes zero, so the plasmon can be many eV wide, and another zero could have counted. Its energy hasn't been tested against measurement."], "structure": {"cell": {"a": 4.367, "b": 18.151, "c": 5.526}, "sites": [["La", "4d", 0, 0.1294, 0], ["Pd", "4e", 0.5, 0.1189, 0.4671], ["Pt", "2a", 0, 0, 0.4484], ["Pt", "2b", 0.5, 0, 0.1523], ["Pt", "4d", 0, 0.2058, 0.4887], ["Pt", "4e", 0.5, 0.2485, 0.7361], ["Sb", "2b", 0.5, 0, 0.7062]], "relaxed_in": "r²SCAN", "starting_structure": "a calculated one, made by putting other elements into a structure from the Materials Project or the Crystallography Open Database and relaxing it with the learned potential PET-OMat"}, "values": {"unscreened_plasma_energy_of_free_electrons_eV": 3.42, "least_unscreened_plasma_energy_over_polarisations_eV": 2.37, "polarisation_of_plasmon_and_onset": "along a", "lowest_plasmon_eV": 11.88, "interband_onset_eV": null, "reflectance_percent": {"450 nm": 52, "550 nm": 55, "633 nm": 59, "650 nm": 60}, "permittivity_at_633_nm": {"ε1": -4.4, "ε2": 20}, "interband_ε2": {"0.5 eV": 54, "0.75 eV": 46, "1 eV": 39, "1.25 eV": 38, "1.5 eV": 31, "2 eV": 20, "3 eV": 13, "5 eV": 6.8}, "plasmonic_quality_−ε1/ε2_at_633_nm": 0.22, "colour_CIELAB": {"L*": 79, "a*": 2, "b*": 3, "C*": 4}, "sunlight_absorbed_by_an_opaque_piece_percent": 40, "daylight_through_a_10_nm_film_percent": 24, "width_of_hyperbolic_range_eV": 0.0, "absorption_of_a_small_sphere_in_water_um2_per_um3": {"400 to 700 nm": 16, "700 to 1350 nm": 4.3}, "mean_interband_ε2_from_800_to_2500_nm": 41}, "ground_state": {"method": "r²SCAN", "program": "dft", "energy_above_hull_meV_per_atom": 22, "magnetic_order": "none"}, "notes_on_the_results": {"notes": ["The free electrons' plasma energy is 3.42 eV (4.2 along a, 2.4 along b and 3.5 along c). The plasmon is given for light polarised along a, where the crystal conducts best. That polarisation's ε₁ first rises through zero at 7.24 eV, but with an ε₂ of 3.7 that is too damped to count as a plasmon. With such a loss a zero counts only if its width is under a fifth of its energy, and this one's width is 4.95 eV. The lowest zero that is sharp, or has little loss, is the plasmon at 11.88 eV.", "For light polarised along a, the ε₂ of the transitions between bands is already over 1 at 0.3 eV, the lowest energy that is looked at, so no onset is given. A clear window, in which it stays under 1 just above the plasmon, is looked for only where the plasmon lies under 5 eV.", "At 633 nm, depending on the polarisation, it reflects 63% along a, 57% along b and 56% along c, a contrast of 6 points by the unrounded values.", "The absorption of a small sphere of it in water has no strong, clear peak between 0.5 and 5 eV, but rises to 71 μm² per μm³ by 5 eV. The sphere's plasmon needs ε₁ near −3.5 and a small ε₂.", "From 0.42 eV to 1.41 eV, ε₁ is negative for one polarisation and positive for another, and that is the widest of several such stretches. But to count as hyperbolic it has to be larger in size than ε₂ in both, and no such range is 0.05 eV wide. Within that stretch it comes nearest at 0.56 eV, where ε is −36 + 66i along a, 22 + 41i along b and −26 + 68i along c."]}, "run_times": {"this_property": ["r²SCAN single point with independent-particle optics (11 atoms, 270 k-points, 135-point k-mesh for the optics, 220 bands, k·p interpolation between the k-points): 3.9 min on 4 vCPUs (AMD EPYC)."]}}